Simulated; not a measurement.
{"material": "amorphous Zr₀.₆Sm₀.₄O₁.₈ on 4H-SiC", "family": "amorphous insulators on GaN and silicon carbide", "design": {"channel": "4H-SiC", "host": "Zr", "guest": "Sm", "share": 0.4, "nitrogen": 0}, "what": "band alignment of amorphous Zr₀.₆Sm₀.₄O₁.₈ on 4H-SiC(0001)", "method": "The line-up is the mean of 10 stacks in r²SCAN, and the insulator's edges are the median of 6 vibrating cells in dielectric-dependent PBE0. All were quenched with the learned potential PET-MAD. The channel's edges are HSE06's, with spin–orbit coupling. The code is our DFT code, but for the channel's lattice and spin–orbit shift and the permittivity, which are VASP's. The interfaces are abrupt, with no interlayer. A stack has a gap if r²SCAN gives it over 0.3 eV at its one k-point. The others are averaged in, and the barriers are unsound if they are the majority. The optical permittivity is from r²SCAN in VASP.", "check_against_measurements": {"summary": "Barriers for holes were compared with 18 photoemission values from three groups, mostly of simple oxides on GaN. A change of insulator within one group's values was 0.63 eV off, against 1.03 eV for predicting no change, but among the metal oxides alone it was hardly better than predicting no change. Barriers for electrons failed the same check (1.6 eV off, no better than no change), and oxynitrides, the interface's own dipole and the other properties are unchecked.", "properties": {"barrier for holes": {"bar": "missed, with an error in a change of 0.63 eV, where 0.5 was allowed and predicting no change gives 1.03", "least_change_taken_as_resolved": "0.65 eV"}}, "failed": {"barrier for electrons": "an error in a change of 1.63 eV, against a bar of 0.50 and 1.60 for predicting no change"}}, "known_limit": "Against 12 measured cases on GaN and SiC, ten of this method's conduction edges were within about 0.8 eV, as often high as low. MgO's was about 3 eV too low, and that of an oxide of Al and Ti 1.5 eV too high. So a change in the barrier for electrons between insulators was no better than predicting none. Where our DFT code holds a lanthanide's 4f shell in the core, it uses pslibrary's PAW files with an added f projector. That projector was set by agreement with VASP, so a repeat in VASP isn't wholly independent.", "caveats": ["The learned potential treated Sm as Y. DFT has Sm with its 4f shell in the core, so the edges leave out any 4f levels.", "By our own rule, a cell is partly crystallised if its cations' strongest Bragg peak is over half a perfect crystal's. Glassy ones have 0.15 to 0.4 of it, and some lie between.", "The hybrid's gaps of these glasses can miss those of real films by about 2 eV either way. Silica's is 9.9 eV against a measured 8.9 (Afanas'ev and Stesmans, 2000), and MgO's barriers on GaN are 2.3 eV for holes and 0.1 for electrons, against a measured 1.2 and 2.8 (Supardan and colleagues, 2019)."], "percent_of_stacks_with_a_gap": 100.0, "channel_gap_ev": 3.137, "values": {"electron_barrier_ev": 0.418, "hole_barrier_ev": 2.197, "insulator_gap_ev": 5.752, "density_g_cm3": 6.095, "optical_permittivity": 4.276}, "standard_errors_of_sampling": {"electron_barrier_ev": 0.085, "hole_barrier_ev": 0.073, "insulator_gap_ev": 0.101, "density_g_cm3": 0.071, "optical_permittivity": 0.05}, "partly_crystallised_but_counted_with_the_rest": {"stacks": "1 of 10", "cells_of_the_glass": "1 of 6"}, "definitions": "The barrier for holes is the channel's valence edge less the insulator's, and that for electrons is the insulator's conduction edge less the channel's. By our own rule, the glass's valence edge passes over one filled level for every 20 anions, which in oxides usually puts it 0.2 to 0.7 eV under the highest, and with nitrogen can put it further. Its conduction edge passes over up to as many empty levels that are spread over fewer than ten atoms.", "run_times": ["r²SCAN and HSE06 on the channel's crystal in our DFT code (8 atoms): 8 s on 16 vCPUs (Intel Xeon).", "melt, quench and vibrations of the glass with PET-MAD, 6 runs (98 atoms): 1,006 to 2,335 s each on 4 vCPUs (AMD EPYC, Intel Xeon).", "r²SCAN relaxation of the glass in our DFT code, 6 runs (98 atoms): 217 to 814 s each on 16 vCPUs (Intel Xeon).", "levels of the glass in our DFT code, once with HSE06 and twice with dielectric-dependent PBE0, 6 runs (98 atoms): 356 to 635 s each on 16 vCPUs (Intel Xeon).", "melt and quench of the insulator on the channel with PET-MAD, 10 runs (278 atoms): 809 to 1,934 s each on 16 vCPUs (AMD EPYC, Intel Xeon).", "r²SCAN relaxation of the stack in our DFT code, 10 runs (374 atoms): 261 to 964 s each on 16 vCPUs (Intel Xeon)."]}